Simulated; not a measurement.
{"formula": "Ti12SnSb3", "space_group": "Pmmm", "property": "electric field gradients and quadrupole couplings", "method": {"name": "r²SCAN", "program": "dft", "known_error": "In our tests on 74 crystals, none a known magnet or with a U, 83 quadrupole couplings lay typically 10% from the measured ones, but small ones can be far off, and in four salts with nearly degenerate d orbitals Fe's Mössbauer splittings were mostly 1.6 to 3 times too large."}, "notes": ["The gradients are for atoms at rest. Vzz is the tensor's principal value of largest size. A coupling is the size of eQVzz/h, for the isotope's tabulated quadrupole moment Q (Stone, IAEA, INDC(NDS)-0833, 2021). A site's number counts its element's sites in the structure's order.", "Spin–orbit coupling is left out, which can move the gradients at and beside Sn and Sb. In our tests it moved some heavy elements' by next to nothing, and Bi's in Bi₂Se₃ by over half.", "The gradients are those of the magnetic state, whose order, uneven filling of the orbitals or slight distortion can give a site a gradient or an asymmetry that the structure's symmetry forbids. Where it makes a site's atoms differ, the largest is given. An NQR line leaves out the hyperfine field of that order, which would split it.", "The remaining notes are on the crystal's structure and ground state.", "r²SCAN can give a metal moments that are too large, or that the real one lacks, and can choose the wrong order."], "caution": "Some of these results are doubtful; see the notes after them.", "structure": {"cell": {"a": 5.235, "b": 5.243, "c": 10.47}, "sites": [["Ti", "2m", 0, 0.2518, 0], ["Ti", "2n", 0, 0.2496, 0.5], ["Ti", "2s", 0.5, 0, 0.1252], ["Ti", "2s", 0.5, 0, 0.3753], ["Ti", "4x", 0.2513, 0.5, 0.2509], ["Sn", "1f", 0.5, 0.5, 0], ["Sb", "1h", 0.5, 0.5, 0.5], ["Sb", "2q", 0, 0, 0.2501]], "relaxed_in": "r²SCAN", "starting_structure": "a calculated one from the Alexandria database"}, "values": {"sites": {"Ti1": {"Vzz_1e21_V_per_m2": 1.1, "asymmetry": 0.4, "isotope": "49Ti", "quadrupole_coupling_size_MHz": 6.56, "highest_NQR_line_MHz": 1.38}, "Ti2": {"Vzz_1e21_V_per_m2": -1.35, "asymmetry": 0.11, "isotope": "49Ti", "quadrupole_coupling_size_MHz": 8.08, "highest_NQR_line_MHz": 1.73}, "Ti3": {"Vzz_1e21_V_per_m2": 1.28, "asymmetry": 0.79, "isotope": "49Ti", "quadrupole_coupling_size_MHz": 7.62, "highest_NQR_line_MHz": 1.52}, "Ti4": {"Vzz_1e21_V_per_m2": -1.48, "asymmetry": 0.07, "isotope": "49Ti", "quadrupole_coupling_size_MHz": 8.84, "highest_NQR_line_MHz": 1.89}, "Ti5": {"Vzz_1e21_V_per_m2": -1.33, "asymmetry": 0.5, "isotope": "49Ti", "quadrupole_coupling_size_MHz": 7.92, "highest_NQR_line_MHz": 1.65}, "Sn": {"Vzz_1e21_V_per_m2": -0.13, "asymmetry": 0.36}, "Sb1": {"Vzz_1e21_V_per_m2": -0.72, "asymmetry": 0.52, "Vzz_axis": "along c", "isotope": "121Sb", "quadrupole_coupling_size_MHz": 9.43, "highest_NQR_line_MHz": 2.7}, "Sb2": {"Vzz_1e21_V_per_m2": -0.31, "asymmetry": 0.11, "Vzz_axis": "along a", "isotope": "121Sb", "quadrupole_coupling_size_MHz": 4.13, "highest_NQR_line_MHz": 1.24}}}, "ground_state": {"method": "r²SCAN", "program": "dft", "energy_above_hull_meV_per_atom": 3, "magnetic_order": "ferromagnetic"}, "notes_on_the_results": {"notes": ["By Löwdin's projections, Sb1's p orbital along the axis of Vzz holds 1.31 electrons, and the two across it 1.31 each on average; Sb2's p orbital along the axis of Vzz holds 1.31 electrons, and the two across it 1.31 each on average. These counts move charge from anions to cations, so they compare only between sites with like neighbours, and to about 0.03 electron. In our tests an imbalance of under 0.2 electron followed the gradient poorly.", "At Ti1, Ti2, Ti3, Ti4, Ti5 and Sn, a coarser mesh of k-points may change the gradient by up to a quarter, or by 0.04 × 10²¹ V/m² where it is small."]}, "run_times": {"this_property": ["r²SCAN single point with electric field gradients, 2 runs (16 atoms, spin-polarised): 1.8 min (294 k-points) and 3.6 min (648 k-points) on 16 vCPUs (Intel Xeon).", "r²SCAN single point (16 atoms, 320 k-points, spin-polarised): 1.9 min on 16 vCPUs (Intel Xeon).", "Together these used 1.9 vCPU-hours."]}}